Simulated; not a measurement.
{"formula": "Sr2YAlTe5", "space_group": "Cmc2_1", "property": "point defect", "of": {"defect": "Si on Al's site"}, "method": {"name": "HSE06 supercell at one k-point, with the atoms held where r²SCAN+rVV10 left them after a search in PBEsol, and corrected for its size", "program": "VASP 6.6.1, with our DFT code for the band gap and the permittivities, and pydefect 0.10.1 for the correction"}, "notes": ["Charges from +1 to −1 were calculated, in a supercell of 54 atoms whose images lie 11.9 Å apart. There, at one mean-value k-point, away from Γ, VASP relaxed eleven defect structures with PBEsol, and then, with r²SCAN+rVV10, the best at each charge that the defect held. A relaxation stops, often at its first step in the second functional, once it is predicted to gain under 4 meV more in the first or 8 meV in the second, and that gain is counted. One that runs out of steps may have up to 50 meV left. The size correction (after Kumagai and Oba) uses a static permittivity of 13.4 to 14.5 by axis.", "Only the nearest neighbours are listed, so longer bonds may be left out.", "The remaining notes are on the crystal's structure and ground state.", "The gap in r²SCAN+rVV10 is typically 20 to 30% too narrow, by our tests.", "With spin–orbit coupling a gap in r²SCAN+rVV10 is usually too narrow, so it needn't be nearer the real one than the gap without."], "caution": "Some of these results are doubtful; see the notes after them.", "values": {"host_band_gap_eV": 1.76, "stable_charges": null, "transition_levels": [{"charges": "+1/-1", "above_valence_band_eV": null, "below_conduction_band_eV": null}]}, "structure": {"cell": {"a": 4.361, "b": 19.802, "c": 13.788}, "sites": [["Sr", "4a", 0, 0.1196, 0], ["Sr", "4a", 0, 0.1237, 0.3566], ["Y", "4a", 0, 0.2044, 0.6563], ["Al", "4a", 0, 0.4393, 0.255], ["Te", "4a", 0, 0.0429, 0.6451], ["Te", "4a", 0, 0.2945, 0.0046], ["Te", "4a", 0, 0.3124, 0.3172], ["Te", "4a", 0, 0.3554, 0.6767], ["Te", "4a", 0, 0.5014, 0.4177]], "relaxed_in": "r²SCAN+rVV10", "starting_structure": "a calculated one from the Alexandria database"}, "ground_state": {"method": "r²SCAN+rVV10", "program": "our DFT code", "energy_above_hull_meV_per_atom": 9, "magnetic_order": "none"}, "notes_on_the_results": {"notes": ["VASP then ran HSE06 on two of the defect's structures and on the perfect cell, with the atoms held. Those are the states that were stable in r²SCAN or might become so, and the hybrid hasn't tested any other charge. The valence-band top is the perfect cell's highest level, moved by r²SCAN's step from its k-point to the true top, and the gap of 1.8 eV is HSE06's by our DFT code. These values leave out spin–orbit coupling, which narrows the ground state's gap by 0.24 eV.", "As the Fermi level rises through the gap, the defect's charge seems to go from +1 to −1. (+1/−1) isn't settled: at a charge of 0, the search for a trapped electron found only one that has at most a quarter of its orbital on any one atom, and whose depth this method can't give. Such a carrier can still be a small polaron that one atom shares with its neighbours. By r²SCAN or r²SCAN+rVV10, with the self-interaction taken out, most that we examined had over two thirds of their orbital on seven atoms. Whatever that state's energy, the charges +1 and −1 cross 1.22 eV above the valence-band top and 0.54 eV below the conduction-band bottom, so the donor level is at least that deep. The charge of −1 may not be stable at all, since the state at a charge of 0 may lie lower.", "Counting from the valence-band top, the study from r²SCAN+rVV10's energies, in the same gap, has (+1/−1) unsettled at 1.23 eV. Not all of that study's levels are settled.", "At a charge of +1, it has 4 Te at 2.48 to 2.60 Å, where Al had 4 Te at 2.56 to 2.68 Å. At a charge of −1, it has 4 Te at 2.63 to 2.77 Å, where Al had 4 Te at 2.56 to 2.68 Å, and lies 0.3 Å off the site."], "on_the_method": {"known_error": "Twenty donors' levels were 0.13 eV from measured ones on average, but the eight deeper than 0.1 eV were 0.3 off and the worst 1.2."}}, "run_times": {"this_property": ["Our DFT code, r²SCAN single point, 2 runs (18 atoms): 27 s (20 k-points) and 69 s (80 k-points) on 4 vCPUs (AMD EPYC).", "Our DFT code, r²SCAN single point with band energies (18 atoms, 20 k-points, bands at 54 k-points): 29 s on 16 vCPUs (AMD EPYC).", "Our DFT code, r²SCAN single point with band energies, 3 runs (18 atoms): from 31 s (20 k-points, bands at 10 k-points) to 64 s (60 k-points, bands at 4 k-points) on 4 vCPUs, summing to 2.1 min.", "Our DFT code, HSE06 single point (18 atoms, 24 k-points): 4.6 min on 32 vCPUs (Intel Xeon).", "Our DFT code, r²SCAN DFPT Γ-point phonons, permittivity and Born charges with their ground state (18 atoms, 24 k-points, 162-point k-mesh for the density and further k-points of its own for the field's response): 4.7 min on 16 vCPUs (Intel Xeon).", "pydefect, finite-size charge corrections, 16 runs: 1 to 4 s each on 4 vCPUs (AMD EPYC), summing to 36 s.", "Its runs, timed or not, include those on the perfect crystal, and the semilocal search for the defect's structures."]}}